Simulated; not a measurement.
{"formula": "PbSe3", "space_group": "Pnma", "property": "optical response and colour of a metal", "method": {"name": "r²SCAN+rVV10", "program": "dft", "known_error": "In our tests on 21 metals, its reflectance near 633 nm missed the measured one by 4 percentage points in the median, but by 19 to 28 in copper, TiN and AuAl₂, and in an earlier test by 38 in VN."}, "notes": ["The spectrum is that of independent particles, without local fields or spin–orbit coupling. The free electrons' damping isn't calculated, but taken as 0.1 eV. The transitions between bands are smeared by 0.1 eV, and their lifetimes, which would smooth peaks and dips, are left out.", "A reflectance is a flat surface's at normal incidence, and the colour is that of its mirror reflection in daylight. They and ε are means over polarisations. The film is free-standing and has that mean ε, and the sunlight is AM1.5G. The sphere is far smaller than the wavelength, and a value for a range is a mean over photon energy."], "caution": "Some of these results are doubtful; see the notes after them.", "values": {"unscreened_plasma_energy_of_free_electrons_eV": null, "polarisation_of_plasmon_and_onset": "none, as they are those of the mean ε", "lowest_plasmon_eV": null, "interband_onset_eV": null, "reflectance_percent": {"450 nm": 39, "550 nm": 37, "633 nm": 38, "650 nm": 38}, "permittivity_at_633_nm": {"ε1": 12, "ε2": 10}, "interband_ε2": {"0.5 eV": 3.6, "0.75 eV": 4.3, "1 eV": 7.8, "1.25 eV": 6.8, "1.5 eV": 5.8, "2 eV": 10, "3 eV": 11, "5 eV": 8.2}, "colour_CIELAB": {"L*": 68, "a*": 1, "b*": -2, "C*": 2}, "sunlight_absorbed_by_an_opaque_piece_percent": 63, "daylight_through_a_10_nm_film_percent": 35, "width_of_hyperbolic_range_eV": 0.0, "absorption_of_a_small_sphere_in_water_um2_per_um3": {"400 to 700 nm": 8.6, "700 to 1350 nm": 2.7}, "mean_interband_ε2_from_800_to_2500_nm": 5.8}, "structure": {"cell": {"a": 8.444, "b": 7.601, "c": 7.096}, "sites": [["Pb", "4c", 0.1224, 0.25, 0.0967], ["Se", "4c", 0.0488, 0.25, 0.5653], ["Se", "8d", 0.1367, 0.4931, 0.751]], "relaxed_in": "r²SCAN+rVV10", "starting_structure": "a calculated one from the Alexandria database"}, "ground_state": {"method": "r²SCAN+rVV10", "program": "dft", "energy_above_hull_meV_per_atom": 99, "magnetic_order": "none"}, "notes_on_the_results": {"notes": ["In this method it is a semimetal, whose few free carriers depend on how the Fermi level is smeared. Their plasma energy comes out about 0.1 eV (0.2 along a, 0.2 along b and 0.1 along c), which is too rough to count as a value, and the plasmon gets none either.", "Up to 8 eV, the mean ε₂ of the transitions between bands has local peaks of 8.2 at 1.1 eV, 13 at 2.8 eV and 14 at 3.6 eV. It is already over 1 at 0.3 eV, the lowest energy that is looked at, so no onset is given.", "At 633 nm, by axis, ε is 9.2 + 5.0i along a, 16 + 17i along b and 12 + 9.0i along c. Depending on the polarisation, it reflects 29% along a, 46% along b and 37% along c, a contrast of 17 points.", "The absorption of a small sphere of it in water has no strong, clear peak between 0.5 and 5 eV, but rises to 52 μm² per μm³ by 5 eV. The sphere's plasmon needs ε₁ near −3.5 and a small ε₂.", "From 3.64 eV to 5.29 eV, ε₁ is negative for one polarisation and positive for another, and that is the widest of several such stretches. But to count as hyperbolic it has to be larger in size than ε₂ in both, and no such range is 0.05 eV wide. Within that stretch it comes nearest at 4.56 eV, where ε is 4.7 + 8.0i along a, −4.0 + 9.9i along b and −0.44 + 8.1i along c.", "The remaining notes are on the crystal's structure and ground state.", "The ground state's bands, in r²SCAN+rVV10, touch or overlap only slightly, and that functional can close a real gap.", "Spin–orbit coupling takes the ground state's density of states at the Fermi level from 0.01 to 0.06 per eV per atom."]}, "run_times": {"this_property": ["r²SCAN+rVV10 single point with independent-particle optics (16 atoms, 72 k-points, 36-point k-mesh for the optics, 248 bands, k·p interpolation between the k-points): 2.1 min on 4 vCPUs (AMD EPYC)."]}}